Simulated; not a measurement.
{"formula": "NaCu2TeCl8", "space_group": "P-1", "property": "electric field gradients and quadrupole couplings", "method": {"name": "r²SCAN+U+rVV10 (U = 3 eV on Cu)", "program": "dft", "known_error": "In our tests on 74 crystals, none a known magnet or with a U, 83 quadrupole couplings lay typically 10% from the measured ones, but small ones can be far off, and in four salts with nearly degenerate d orbitals Fe's Mössbauer splittings were mostly 1.6 to 3 times too large."}, "notes": ["The gradients are for atoms at rest. Vzz is the tensor's principal value of largest size. A coupling is the size of eQVzz/h, for the isotope's tabulated quadrupole moment Q (Stone, IAEA, INDC(NDS)-0833, 2021). A site's number counts its element's sites in the structure's order.", "Spin–orbit coupling is left out, which can move the gradients at and beside Te. In our tests it moved some heavy elements' by next to nothing, and Bi's in Bi₂Se₃ by over half.", "The gradients are those of the magnetic state, whose order, uneven filling of the orbitals or slight distortion can give a site a gradient or an asymmetry that the structure's symmetry forbids. Where it makes a site's atoms differ, the largest is given. An NQR line leaves out the hyperfine field of that order, which would split it.", "The remaining notes are on the crystal's structure and ground state.", "In our tests on five chlorides and bromides, the gap in r²SCAN with a U was up to 1.5 eV too narrow.", "r²SCAN+U+rVV10 can choose the wrong magnetic order, or give one to a crystal that really has none."], "caution": "Some of these results are doubtful; see the notes after them.", "structure": {"cell": {"a": 6.199, "b": 6.4, "c": 7.986, "alpha": 108.82, "beta": 89.42, "gamma": 102.82}, "sites": [["Na", "1a", 0, 0, 0], ["Cu", "2i", 0.5318, 0.3476, 0.8228], ["Te", "1b", 0, 0, 0.5], ["Cl", "2i", 0.102, 0.7352, 0.2028], ["Cl", "2i", 0.1155, 0.7735, 0.6737], ["Cl", "2i", 0.3937, 0.2532, 0.5418], ["Cl", "2i", 0.4342, 0.2692, 0.0688]], "relaxed_in": "r²SCAN+U+rVV10 (U = 3 eV on Cu)", "starting_structure": "a calculated one from the Alexandria database"}, "values": {"sites": {"Na": {"Vzz_1e21_V_per_m2": -0.65, "asymmetry": 0.67, "isotope": "23Na", "quadrupole_coupling_size_MHz": 1.63, "highest_NQR_line_MHz": 0.871}, "Cu": {"Vzz_1e21_V_per_m2": -8.03, "asymmetry": 0.45, "Vzz_axis": "at 83° to its shortest bond (to Cl)", "isotope": "63Cu", "quadrupole_coupling_size_MHz": 42.7, "highest_NQR_line_MHz": 22.1}, "Te": {"Vzz_1e21_V_per_m2": -8.38, "asymmetry": 0.78}, "Cl1": {"Vzz_1e21_V_per_m2": 15.5, "asymmetry": 0.45, "isotope": "35Cl", "quadrupole_coupling_size_MHz": 30.6, "highest_NQR_line_MHz": 15.8}, "Cl2": {"Vzz_1e21_V_per_m2": 17.1, "asymmetry": 0.16, "isotope": "35Cl", "quadrupole_coupling_size_MHz": 33.9, "highest_NQR_line_MHz": 17.0}, "Cl3": {"Vzz_1e21_V_per_m2": 16.1, "asymmetry": 0.8, "isotope": "35Cl", "quadrupole_coupling_size_MHz": 31.8, "highest_NQR_line_MHz": 17.5}, "Cl4": {"Vzz_1e21_V_per_m2": 11.1, "asymmetry": 0.99, "isotope": "35Cl", "quadrupole_coupling_size_MHz": 21.9, "highest_NQR_line_MHz": 12.6}}}, "ground_state": {"method": "r²SCAN+U+rVV10", "program": "dft", "energy_above_hull_meV_per_atom": 44, "magnetic_order": "ferromagnetic", "kind_of_order_is_decided_in_this_method": false}, "notes_on_the_results": {"notes": ["By Löwdin's projections, Cu's d orbitals hold 9.64 electrons, and dxy + dx²−y² − (dxz + dyz)/2 − dz² is −0.29, with z along the axis of Vzz. These counts move charge from anions to cations, so they compare only between sites with like neighbours, and to about 0.03 electron. A positive imbalance makes Vzz more positive, but uneven p orbitals, which aren't counted, often outweigh it.", "Where the asymmetry is near 1, Vzz's sign and axis say little.", "The remaining notes are on the crystal's structure and ground state.", "The crystal's relaxation moved far from the starting structure.", "The crystal's strongest bonds, judged by their lengths, formed layers before its relaxation, and now form a three-dimensional network.", "The magnetic order is undecided, since the lowest states are too close to rank with confidence.", "The gap depends on the order: in r²SCAN+U+rVV10 and on the same k-points, another state, with opposed spins and no net moment, has a gap that is 0.11 eV wider.", "The electrons with a U may settle in several states, and this is the lowest that a search found in this cell."]}, "run_times": {"this_property": ["r²SCAN+U+rVV10 single point with electric field gradients (12 atoms, 144 k-points, spin-polarised): 71 s on 16 vCPUs (Intel Xeon).", "r²SCAN+U+rVV10 single point (12 atoms, 144 k-points, spin-polarised): 29 s on 16 vCPUs (AMD EPYC).", "Together these used 27 vCPU-minutes."]}}